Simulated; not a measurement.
{"formula": "K7PbBi2B15O30", "space_group": "R32", "property": "surface energy and band edges", "of": {"face": "(0 1 -1 2)", "termination": "2 O, with O at 0.20 Å, Bi (out of KBi) at 0.44 Å, half a plane of K2B4 at 0.57 Å, K (out of KBi) at 0.82 Å and 3 O at 1.65 Å beneath it as cut"}, "method": {"name": "r²SCAN on a slab", "program": "dft"}, "notes": ["The cut isn't flat, but goes round some atoms.", "The cut breaks 16.2 K–O (2.78 to 3.54 Å), 3.2 Bi–O (2.37 Å) and 1.6 Pb–O (2.57 Å) bonds per nm², for the two new faces together.", "The slab is bare and stoichiometric. A learned potential (PET-OMat) chose its cut and starting positions, from which r²SCAN relaxed it, with its middle held.", "The values leave out spin–orbit coupling.", "The remaining notes are on the crystal's structure and ground state.", "With spin–orbit coupling a gap in r²SCAN is usually too narrow, so it needn't be nearer the real one than the gap without."], "caution": "Some of these results are doubtful; see the notes after them.", "values": {"surface_energy_J_per_m2": null, "ionisation_energy_eV": null, "electron_affinity_eV": null}, "structure": {"cell": {"a": 13.327, "c": 15.397}, "sites": [["K", "3a", 0, 0, 0], ["K", "9d", 0.4878, 0, 0], ["K", "9e", 0.4721, 0, 0.5], ["Pb", "3b", 0, 0, 0.5], ["Bi", "6c", 0, 0, 0.265], ["B", "9d", 0.7485, 0, 0], ["B", "18f", 0.083, 0.557, 0.2839], ["B", "18f", 0.0971, 0.5634, 0.7993], ["O", "18f", 0.0094, 0.8186, 0.0771], ["O", "18f", 0.0185, 0.4952, 0.2117], ["O", "18f", 0.034, 0.5974, 0.3432], ["O", "18f", 0.0493, 0.1434, 0.6265], ["O", "18f", 0.0579, 0.1766, 0.1958]], "relaxed_in": "r²SCAN", "starting_structure": "a calculated one from the Materials Cloud three-dimensional crystals database, as copied in the data set Massive Atomic Diversity", "slab": {"atoms": 165, "thickness_A": 19.2, "surface_cell": {"a": 9.25, "b": 13.33, "gamma": 90.0}}}, "ground_state": {"method": "r²SCAN", "program": "dft", "energy_above_hull_meV_per_atom": 19, "magnetic_order": "none"}, "notes_on_the_results": {"notes": ["More than 3.5 Å below the face, neighbouring atoms move 0.5 Å against each other as the slab relaxes, so it may no longer be a piece of this crystal. So its figures are unreliable, and none is given as a value.", "The remaining notes are on the crystal's structure and ground state.", "The ground state's band edges weren't searched for again with spin–orbit coupling, so its gap with that may be too wide.", "Without spin–orbit coupling, a wide gap in r²SCAN of an oxide of Bi is typically within about 10% of the measured edge of absorption."], "on_the_method": {"known_error": "None applies, since it gives no value."}}, "run_times": {"this_property": ["The learned potential PET-OMat, first guess at the structure, which DFT may not use (55 atoms): 17 s on 4 vCPUs (AMD EPYC).", "The learned potential PET-OMat, screening and relaxations of candidate slabs, 7 runs: from 9 s (at most 128 atoms) to 26 min (at most 200 atoms, 5 faces) on 16 vCPUs, summing to 58 min.", "r²SCAN single point, 17 runs: from 9 s (55 atoms, 3×3×3 k-mesh) to 9.6 min (165 atoms, 25 k-points, cell with vacuum) on 16 vCPUs, summing to 55 min.", "r²SCAN single point, 2 runs (55 atoms, 20 k-points): 27 to 32 s each on 4 vCPUs (AMD EPYC).", "r²SCAN relaxation in a fixed cell, 3 runs (cell with vacuum): from 53 s (110 atoms, 4 k-points, 8 steps) to 1.9 min (165 atoms, 4 k-points, 10 steps) on 16 vCPUs (AMD EPYC), summing to 4.4 min.", "r²SCAN single point with band energies, 2 runs: 11 s (55 atoms, 3×3×3 k-mesh, bands at 1 k-point) and 5.7 min (165 atoms, 6 k-points, bands at 12 k-points, cell with vacuum) on 16 vCPUs.", "r²SCAN single point with band energies (55 atoms, 2×2×2 k-mesh, bands at 1 k-point): 14 s on 4 vCPUs (AMD EPYC).", "HSE06 single point (55 atoms, 2×2×2 k-mesh): 27 s on 16 vCPUs (AMD EPYC).", "Together these used 33 vCPU-hours.", "These runs were for 6 cuts of its faces together."]}}